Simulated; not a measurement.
{"material": "amorphous Zn₅₀Ge₃₀W₂₀ oxide", "nominal_atomic_percent": {"Ge": 11.11, "O": 62.96, "W": 7.41, "Zn": 18.52}, "how_its_cells_were_made": "The learned potential PET-MAD-S 1.6 cooled 6 melts of about 99 atoms (starting temperature 3000 to 3500 K) at 67 to 76 K/ps, with its pressure corrected to DFT's, to 45% of their starting temperature, and then to 300 K in a few ps. VASP, in r²SCAN+rVV10 without spin, then relaxed each glass's atoms and volume at 0 K. Springs kept the hot anions from pairing. So fast a quench leaves more disorder than a real glass has, and the composition may really crystallise or unmix.", "cell": "Number 6 of 6. One cell's values scatter about the glass's.", "atoms_in_the_cell": {"Ge": 11, "O": 61, "W": 7, "Zn": 18}, "structure": {"method": "A learned potential's quench, last relaxed in r²SCAN+rVV10 by our DFT code.", "cubic_cell_side_angstrom": 10.785, "positions_angstrom": {"Ge": [[1.27, 7.22, 8.49], [9.97, 1.01, 5.19], [3.37, 5.61, 6.35], [2.68, 0.17, 0.84], [6.11, 2.76, 10.46], [1.99, 7.97, 0.92], [8.13, 1.25, 2.69], [5.74, 5.52, 8.55], [9.0, 3.55, 0.57], [8.64, 9.76, 0.53], [5.81, 10.62, 1.25]], "O": [[1.54, 8.61, 2.62], [6.37, 6.58, 2.12], [6.24, 4.45, 9.88], [9.13, 10.23, 9.7], [6.15, 3.59, 3.85], [1.65, 9.61, 0.17], [5.13, 10.25, 5.46], [7.48, 7.12, 5.21], [5.0, 2.4, 9.06], [4.09, 5.42, 8.01], [5.82, 6.84, 9.72], [1.77, 0.91, 2.09], [2.46, 4.35, 5.65], [0.6, 8.74, 7.93], [0.06, 6.1, 9.25], [6.52, 0.25, 8.05], [6.93, 9.33, 0.82], [4.94, 3.05, 0.97], [5.46, 8.12, 3.84], [4.16, 10.35, 1.69], [10.61, 10.27, 4.66], [8.84, 6.67, 2.99], [7.05, 5.55, 7.37], [8.39, 1.29, 4.41], [3.76, 0.45, 7.48], [9.67, 8.38, 0.86], [8.62, 2.94, 2.26], [0.11, 2.34, 4.48], [6.18, 8.08, 7.28], [5.1, 5.39, 5.54], [5.99, 0.83, 10.6], [8.3, 7.49, 9.09], [0.32, 4.69, 2.98], [4.61, 9.66, 9.57], [3.82, 1.7, 4.45], [8.69, 9.09, 6.84], [7.95, 9.25, 3.33], [1.64, 6.1, 7.21], [8.46, 4.52, 5.04], [6.4, 0.96, 2.49], [10.64, 3.3, 0.2], [3.24, 1.06, 10.25], [2.8, 3.48, 2.85], [6.35, 3.0, 6.49], [2.84, 6.14, 3.13], [8.58, 5.25, 0.47], [2.44, 4.54, 0.46], [2.38, 7.45, 9.78], [3.36, 7.32, 5.77], [9.44, 6.54, 6.79], [9.88, 0.95, 6.93], [10.41, 3.39, 7.56], [7.86, 2.5, 10.54], [3.71, 7.73, 1.05], [0.15, 7.49, 4.66], [9.11, 0.3, 1.61], [2.01, 3.27, 8.78], [2.48, 9.94, 4.93], [1.84, 1.57, 6.38], [0.92, 6.56, 1.21], [0.67, 0.94, 9.05]], "W": [[1.9, 4.91, 2.21], [7.3, 7.65, 3.48], [3.63, 0.33, 5.59], [6.59, 4.31, 5.43], [7.9, 7.5, 7.38], [4.98, 0.46, 8.87], [0.92, 2.17, 7.83]], "Zn": [[10.49, 7.67, 2.62], [4.52, 7.02, 2.6], [10.53, 8.82, 6.05], [2.01, 2.85, 4.64], [1.16, 10.42, 3.3], [0.28, 9.91, 9.47], [4.75, 2.7, 2.87], [6.75, 5.93, 0.41], [9.54, 6.77, 10.55], [0.9, 4.54, 10.02], [2.06, 7.7, 4.41], [4.29, 7.83, 9.98], [9.49, 6.21, 4.85], [10.65, 5.2, 7.3], [3.35, 3.0, 10.36], [9.64, 3.64, 3.78], [5.09, 8.19, 5.72], [8.46, 10.78, 7.91]]}}, "density": {"method": "The volume that VASP's r²SCAN+rVV10 gave after the learned potential's quench.", "known_error": "It was 4% from the measured density (root mean square) in 45 oxide glasses and dense films.", "g_per_cm3": 5.61}, "thermal_conductivity": {"method": "Calculated by the harmonic theory of Allen and Feldman, in r²SCAN+rVV10 without spin, by our plane-wave PAW DFT code. That relaxed the cell's atoms again at its volume, to 0.003 eV/Å, and found its force constants by perturbation theory, at 500 eV and Γ. They were interpolated to 4×4×4 wavevectors, with the long-ranged forces of the Born charges. A mode's diffusivity sums its couplings to the others by the heat flux, and we gave that sum's delta function a Gaussian's standard deviation of 1 meV, which is four spacings of the lower half of the modes. The modes have Bose–Einstein statistics, and the structure is frozen at every temperature. Anharmonicity, the long free paths of sound waves, any electrons' heat and a film's interfaces are left out.", "known_error": "It usually reads low, and it failed its check on films. For about 55 bulk oxide glasses at room temperature, it gave a median 0.8 of the measured value, and 0.65 to 1.1 for eight in ten. About a quarter of those were measured as diffusivities, which we multiplied by our own heat capacities. For 19 oxide and nitride films the median was 0.8 too, but that range was 0.5 to 1.6, and it predicted the changes between one laboratory's films no better than assuming none. In–Zn and In–Ga–Zn oxides read 0.45 to 0.75, and no oxide of Hf or Zr could be checked. Other temperatures are nearly unchecked, and the cold values can be much lower still, as Si₃N₄'s was at 100 K.", "at_300_k_w_per_m_k": 0.604, "along_x_y_and_z_at_300_k_w_per_m_k": [0.599, 0.555, 0.657], "by_temperature_w_per_m_k": {"100 K": 0.367, "150 K": 0.466, "200 K": 0.529, "250 K": 0.572, "300 K": 0.604, "400 K": 0.645, "500 K": 0.669, "600 K": 0.684}}, "dielectric_response": {"method": "Perturbation theory in r²SCAN+rVV10 by our DFT code, on a shifted 2×2×2 mesh, with the ions' part from the harmonic modes at Γ. One soft mode can dominate that part in a cell.", "known_error": "These weren't themselves checked against measurements. In 356 oxide cells both constants were a median 2% above those of a method in VASP, whose static constant erred by about 25% against measured oxides. That one was 1.6 to 1.8 times too high for five of nine films with much La or Zr, and only 0.4 to 0.6 of the four highest measured constants, those of Nb₂O₅, SrTa₂O₆, LaLuO₃ and a bismuth borate.", "electronic_dielectric_constant": 3.65, "static_dielectric_constant": 11.9, "mean_born_charges_e": {"Ge": 3.45, "O": -1.89, "W": 5.19, "Zn": 2.29}}, "run_times": ["r²SCAN+rVV10 relaxation, perturbation theory with a field and Allen–Feldman sums in our DFT code (97 atoms): 506 s on 16 vCPUs (AMD EPYC)."]}